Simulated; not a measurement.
{"material": "P6₃/mmc Pm(0001) on Pnma HfSi(110)", "family": "joints between two conductors", "design": {"substrate": "HfSi", "film": "Pm", "fit": 1}, "method": "One abrupt interface between two stoichiometric slabs in vacuum, at 0 K, with the film strained to the substrate. Indices are on the axes of each space group's standard setting. Each crystal was relaxed beforehand in r²SCAN+rVV10 in VASP. The learned potential PET-MAD ranked its faces and endings, and with D3 chose the arrangement, and but for magnetic metals and some other magnets set the film's thinning and inner displacements and each slab's far face, which DFT holds as they are. r²SCAN+rVV10 in our DFT code (PAW, 480 eV, dipole correction) relaxed up to 6 Å on each side of the interface, and the same atoms of each slab alone, for up to three pairs of endings. The values are those of the pair with the highest work of separation less the cost of its two cuts, which is the potential's less what the bare slabs gain in DFT.", "check_against_measurements": {"summary": "The works were compared with published values for 30 pairs. The 6 pairs of solid elements, whose values rest on estimated surface energies, were 0.27 J/m² off (root mean square), but the 24 of a metal on a carbide, nitride or boride, mostly measured as liquid drops and then raised by 28% (the median by which the solid metals' calculated surface energies exceed their liquids' measured surface tensions), were 1.3 J/m² too high on average, and their differences hardly beat predicting none (1.15 against 1.26 J/m²). The work functions of 41 faces, nearly all of elements, were 0.31 eV off, and 0.11 eV too low on average. Works between other compounds, and the distance, are unchecked. About a fifth of the library was added after this comparison: most of its magnets, ordered alloys and semimetals, every crystal of over 24 atoms, and those with Pr, Nd or a noble gas.", "properties": {"work of separation": {"bar": "missed, with an error in a change of 1.18 J/m², against a bar of 0.45 and 1.44 for predicting no change", "least_change_taken_as_resolved": "1.45 J/m²"}, "contact potential": {"bar": "missed, with an error in a change of 0.41 eV, against a bar of 0.30 and 0.82 for predicting no change", "least_change_taken_as_resolved": "0.45 eV"}}}, "warnings": ["The 4f electrons of Pm are held in the core, as for a trivalent atom, by pslibrary's PAW files with an added f projector that was set by agreement with VASP.", "Nothing tests how far the two crystals would react in time, or whether this interface could be grown. Other faces, endings or oxygen contents can give very different values."], "caution": "Some of these results are doubtful; see the notes after them.", "substrate": {"formula": "HfSi", "space_group": "Pnma", "lattice_lengths_A": [6.853, 3.761, 5.218], "face": "(110)", "cells_in_the_ending": 1, "outer_planes_before_relaxing": "Hf, Si₂ at 0.6 Å, Hf at 1.2 Å, Hf at 1.6 Å", "on_the_relaxed_bare_face": "each element's outermost atom lies at a depth of 0.0 Å for Hf and 0.1 Å for Si", "bare_work_function_eV": 3.8}, "film": {"formula": "Pm", "space_group": "P6_3/mmc", "lattice_lengths_A": [3.66, 3.66, 11.747], "face": "(0001)", "cells_in_the_ending": 1, "outer_planes_before_relaxing": "Pm, Pm at 2.9 Å", "note": "The lattice lengths are the unstrained crystal's, and the bare levels the strained film's.", "bare_work_function_eV": 3.41}, "fit": "11 cells of Pm(0001) on 3 of HfSi(110), with [5-4-10] along [1-11], in 122.4 Å² and 128 atoms; the film is strained by −1.2% and −3.0% in the plane and +2.8% along its normal", "values": {"work_of_separation_J_per_m2": 2.59, "shortest_distance_across_A": 2.84, "contact_potential_eV": -0.4}, "standard_errors": {"work_of_separation_J_per_m2": 0.02, "contact_potential_eV": 0.14, "shortest_distance_across_A": 0.05}, "definitions": {"work_of_separation_J_per_m2": "The energy to part the interface into two relaxed slabs, with the film still strained.", "shortest_distance_across_A": "The shortest distance between an atom of the substrate and one of the film.", "contact_potential_eV": "The film's work function less the substrate's, on the bare faces that join.", "standard_errors": "Rough allowances for tied endings, a field in a slab, charge in r²SCAN's bands or a semimetal's gap on the k-mesh. They aren't statistical, and leave out the method's own error."}, "search": ["the learned potential PET-MAD, with D3's dispersion, relaxed 32 placings of 2 pairs of endings, and has a work of separation of 2.65 J/m² for this one", "HfSi ends, before relaxing and in one cell of its face, in Hf, Si₂ at 0.6 Å, Hf at 1.2 Å, Hf at 1.6 Å", "Pm ends, before relaxing and in one cell of its face, in Pm, Pm at 2.9 Å", "the potential has no spin, and was given La in place of Pm"], "other_endings": ["in the same DFT with HfSi ending in Si, Hf at 0.4 Å, Hf at 0.9 Å, Si₂ at 1.5 Å (the cut goes through a plane of Si₂, and leaves it partly filled, with Si), which ranks 0.09 J/m² behind: contact potential −0.68 eV and work of separation 2.54 J/m², with a bare work function of 4.09 eV for HfSi and Pm–Si nearest across (its joined cell's furthest atom, of Pm, moved 1.06 Å)", "another pair of endings ties with the first, in this ranking or in the potential's alone, so its values could have come first"], "bonding": "shortest distance across 2.84 Å (Pm–Hf, the film's atom first); contacts within 1.17 times their covalent radii and 0.7 Å of both atoms' shortest: Pm–Hf 11.4 per nm² at 2.84–3.63 Å, Pm–Si 16.3 per nm² at 2.85–3.61 Å", "structure": {"cell_A": [[5.218, 7.817, 0.0], [-10.436, 7.817, 0.0], [0.0, 0.0, 35.84]], "symbols": "Hf Si Si Hf Hf Si Si Hf Hf Si Si Hf Hf Si Si Hf Hf Si Si Hf Hf Si Si Hf Hf Si Si Hf Hf Si Si Hf Hf Si Si Hf Hf Si Si Hf Hf Si Si Hf Hf Si Si Hf Hf Si Si Hf Hf Si Si Hf Hf Si Si Hf Hf Si Si Hf Hf Si Si Hf Hf Si Si Hf Hf Si Si Hf Hf Si Si Hf Hf Si Si Hf Pm Pm Pm Pm Pm Pm Pm Pm Pm Pm Pm Pm Pm Pm Pm Pm Pm Pm Pm Pm Pm Pm Pm Pm Pm Pm Pm Pm Pm Pm Pm Pm Pm Pm Pm Pm Pm Pm Pm Pm Pm Pm Pm Pm", "substrate_atoms": 84, "positions_from_the_learned_potential_A": [[-4.66, 10.94, 7.04], [-2.06, 10.1, 7.15], [-4.51, 13.53, 7.39], [-1.99, 12.69, 8.04], [-8.49, 7.91, 8.47], [-5.92, 7.13, 8.71], [-3.3, 10.47, 9.19], [-0.64, 9.67, 9.59], [-4.59, 12.67, 10.06], [-1.9, 11.86, 10.55], [-9.75, 7.43, 10.78], [-7.19, 6.63, 11.2], [-3.26, 9.62, 11.73], [-0.73, 8.82, 12.14], [-3.33, 12.22, 12.43], [-0.64, 11.42, 12.83], [-4.58, 14.4, 13.36], [-7.12, 5.78, 13.82], [-4.51, 9.16, 14.05], [-1.97, 8.37, 14.52], [-3.27, 11.38, 14.98], [-0.67, 10.62, 15.33], [-3.35, 13.92, 15.78], [-5.88, 5.34, 16.21], [-4.59, 8.32, 16.58], [-7.19, 7.55, 17.15], [-4.6, 10.85, 17.46], [-1.98, 10.18, 17.48], [0.56, 3.13, 7.04], [-7.28, 10.1, 7.15], [0.71, 5.71, 7.39], [3.23, 4.87, 8.04], [1.94, 7.91, 8.47], [4.52, 7.13, 8.71], [-8.52, 10.47, 9.19], [-5.86, 9.67, 9.59], [0.63, 4.86, 10.06], [-7.11, 11.86, 10.55], [0.68, 7.43, 10.78], [3.24, 6.63, 11.2], [-8.48, 9.62, 11.73], [-5.94, 8.82, 12.14], [1.89, 4.4, 12.43], [-5.86, 11.4, 12.85], [0.64, 6.6, 13.34], [3.32, 5.76, 13.8], [0.7, 1.34, 14.05], [-7.2, 8.36, 14.52], [1.93, 3.54, 14.99], [-5.9, 10.57, 15.38], [1.87, 6.1, 15.73], [-5.92, 13.1, 16.22], [-9.87, 8.3, 16.56], [3.21, 7.47, 17.13], [0.52, 3.03, 17.45], [-7.29, 10.14, 17.53], [0.56, 10.94, 7.04], [-2.06, 2.28, 7.15], [-4.51, 5.71, 7.39], [-1.99, 4.87, 8.04], [-3.27, 7.91, 8.47], [-0.7, 7.13, 8.71], [-3.3, 2.65, 9.19], [-0.64, 1.86, 9.59], [-4.59, 4.86, 10.06], [-1.9, 4.05, 10.55], [-4.53, 7.43, 10.78], [-1.97, 6.63, 11.2], [1.96, 9.62, 11.73], [-0.73, 1.0, 12.14], [-3.33, 4.41, 12.42], [-0.65, 3.59, 12.86], [-4.58, 6.59, 13.36], [-1.91, 5.8, 13.78], [0.71, 9.2, 13.99], [3.23, 8.35, 14.5], [-3.26, 3.57, 14.99], [-0.71, 2.74, 15.38], [-3.31, 6.14, 15.77], [-0.68, 5.31, 16.11], [0.63, 8.36, 16.41], [-1.82, 7.57, 17.23], [0.64, 10.9, 17.42], [-2.07, 2.21, 17.56], [-5.98, 12.54, 28.8], [-6.76, 10.68, 25.8], [2.62, 4.47, 22.45], [-6.01, 11.65, 20.06], [3.98, 8.28, 28.8], [3.2, 6.41, 25.8], [2.27, 7.86, 22.48], [4.18, 7.43, 19.95], [1.61, 2.59, 28.8], [-9.6, 8.54, 25.8], [-0.04, 2.22, 23.1], [-9.0, 9.22, 19.91], [0.66, 9.7, 28.8], [-0.12, 7.83, 25.8], [-1.0, 9.21, 22.97], [0.43, 8.6, 19.53], [-1.71, 4.02, 28.8], [-2.49, 2.15, 25.8], [-3.36, 3.7, 22.82], [-1.45, 3.36, 20.34], [1.14, 6.15, 28.8], [0.36, 4.28, 25.8], [-0.57, 6.07, 22.43], [1.56, 5.4, 18.7], [-2.66, 11.12, 28.8], [-3.44, 9.26, 25.8], [-4.12, 10.81, 22.48], [-3.27, 9.07, 19.88], [-5.03, 5.44, 28.8], [-0.59, 11.39, 25.8], [-6.9, 5.36, 22.74], [-0.53, 11.78, 20.12], [-2.18, 7.57, 28.8], [-2.96, 5.7, 25.8], [-3.84, 6.79, 22.48], [-3.17, 5.42, 18.74], [-8.35, 6.86, 28.8], [-3.91, 12.81, 25.8], [-4.64, 14.39, 22.54], [-3.3, 13.15, 18.78], [-5.5, 8.99, 28.8], [-6.28, 7.12, 25.8], [-6.78, 8.96, 23.09], [-6.01, 7.68, 19.9]], "relaxed_positions_A": [[-4.66, 10.94, 7.04], [-2.06, 10.1, 7.15], [-4.51, 13.53, 7.39], [-1.99, 12.69, 8.04], [-8.49, 7.91, 8.47], [-5.92, 7.13, 8.71], [-3.3, 10.47, 9.19], [-0.64, 9.67, 9.59], [-4.59, 12.67, 10.06], [-1.9, 11.86, 10.55], [-9.75, 7.43, 10.78], [-7.19, 6.63, 11.2], [-3.26, 9.62, 11.73], [-0.73, 8.82, 12.14], [-3.35, 12.23, 12.44], [-0.66, 11.43, 12.84], [-4.57, 14.42, 13.38], [-7.12, 5.8, 13.83], [-4.5, 9.2, 14.07], [-1.95, 8.4, 14.53], [-3.26, 11.43, 15.01], [-0.66, 10.65, 15.35], [-3.35, 13.98, 15.82], [-5.89, 5.37, 16.22], [-4.58, 8.4, 16.61], [-7.16, 7.58, 17.2], [-4.59, 10.95, 17.47], [-1.99, 10.27, 17.49], [0.56, 3.13, 7.04], [-7.28, 10.1, 7.15], [0.71, 5.71, 7.39], [3.23, 4.87, 8.04], [1.94, 7.91, 8.47], [4.52, 7.13, 8.71], [-8.52, 10.47, 9.19], [-5.86, 9.67, 9.59], [0.63, 4.86, 10.06], [-7.11, 11.86, 10.55], [0.68, 7.43, 10.78], [3.24, 6.63, 11.2], [-8.48, 9.62, 11.73], [-5.94, 8.82, 12.14], [1.87, 4.41, 12.44], [-5.88, 11.41, 12.86], [0.65, 6.61, 13.37], [3.32, 5.79, 13.81], [0.7, 1.38, 14.07], [-7.19, 8.38, 14.53], [1.95, 3.58, 15.02], [-5.91, 10.62, 15.39], [1.86, 6.13, 15.78], [-5.91, 13.16, 16.2], [-9.85, 8.37, 16.59], [3.25, 7.53, 17.14], [0.54, 3.11, 17.48], [-7.27, 10.16, 17.53], [0.56, 10.94, 7.04], [-2.06, 2.28, 7.15], [-4.51, 5.71, 7.39], [-1.99, 4.87, 8.04], [-3.27, 7.91, 8.47], [-0.7, 7.13, 8.71], [-3.3, 2.65, 9.19], [-0.64, 1.86, 9.59], [-4.59, 4.86, 10.06], [-1.9, 4.05, 10.55], [-4.53, 7.43, 10.78], [-1.97, 6.63, 11.2], [1.96, 9.62, 11.73], [-0.73, 1.0, 12.14], [-3.34, 4.42, 12.44], [-0.67, 3.6, 12.87], [-4.57, 6.62, 13.38], [-1.9, 5.81, 13.83], [0.73, 9.24, 14.0], [3.24, 8.37, 14.51], [-3.26, 3.62, 15.03], [-0.73, 2.79, 15.42], [-3.32, 6.19, 15.81], [-0.68, 5.37, 16.2], [0.65, 8.41, 16.42], [-1.83, 7.64, 17.25], [0.62, 10.94, 17.49], [-2.08, 2.26, 17.61], [-5.54, 12.9, 28.71], [-6.33, 11.04, 25.71], [2.7, 4.99, 22.58], [-5.89, 11.49, 20.08], [4.42, 8.64, 28.71], [3.64, 6.77, 25.71], [2.34, 8.54, 22.68], [4.05, 7.55, 19.92], [2.05, 2.95, 28.71], [-9.17, 8.9, 25.71], [0.1, 2.67, 22.91], [-8.93, 9.3, 19.84], [1.1, 10.06, 28.71], [0.32, 8.19, 25.71], [-0.96, 9.68, 22.92], [0.3, 8.44, 19.49], [-1.28, 4.37, 28.71], [-2.06, 2.51, 25.71], [-3.33, 4.11, 22.76], [-1.13, 3.64, 20.09], [1.57, 6.51, 28.71], [0.79, 4.64, 25.71], [-0.51, 6.26, 22.48], [1.83, 5.33, 18.72], [-2.22, 11.48, 28.71], [-3.0, 9.61, 25.71], [-4.05, 11.14, 22.8], [-3.23, 9.05, 19.74], [-4.6, 5.8, 28.71], [-0.16, 11.75, 25.71], [-6.76, 5.58, 22.83], [-0.69, 11.67, 20.14], [-1.75, 7.93, 28.71], [-2.53, 6.06, 25.71], [-3.8, 7.45, 22.72], [-3.31, 5.55, 18.7], [-7.92, 7.22, 28.71], [-3.48, 13.17, 25.71], [-4.64, 14.64, 22.65], [-3.39, 13.31, 18.79], [-5.07, 9.35, 28.71], [-5.85, 7.48, 25.71], [-7.0, 9.14, 22.89], [-5.98, 7.62, 19.9]], "largest_force_eV_per_A": 0.072}, "notes_on_the_results": {"warnings": ["The joined cell has rearranged, moving an atom of Pm in Pm by 1.6 Å, and another search could end elsewhere."]}, "run_times": ["structure search with the learned potential PET-MAD and D3 (128 atoms): 229 s on 16 vCPUs (Intel Xeon).", "r²SCAN+rVV10 relaxation of a slab in our DFT code, 7 runs (44 to 128 atoms): 82 to 3,130 s each on 16 vCPUs (AMD EPYC, Intel Xeon).", "r²SCAN+rVV10 single point of a slab in our DFT code, 5 runs (44 to 128 atoms): 111 to 1,147 s each on 16 vCPUs (AMD EPYC, Intel Xeon)."]}